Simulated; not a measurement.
{"material": "Hf0.5Zr0.5O2 with Sr on 3.12% of the cation sites and compensating vacancies on 1.56% of the O sites, as a (001) film at -1% biaxial strain", "wanted": "its permittivity, stiffness and piezoelectric constants", "series": ["Hf0.5Zr0.5O2 with 1 Sr on cation sites and 1 anion vacancy, in a cell of 32 formula units, as a (001) film: the strain changes", "Fluorite oxides with 1 Sr on cation sites and 1 anion vacancy, in a cell of 32 formula units, as a (001) film at -1% strain: the host changes", "Hf0.5Zr0.5O2 with 1 X on cation sites and 1 anion vacancy, in a cell of 32 formula units, as a (001) film at -1% strain: the element X changes"], "method": "Plane-wave PAW DFT in our DFT code, at 0 K, in a neutral periodic cell of 32 formula units, Zr16Hf15SrO63, with a smooth cutoff centred at 570 eV (510 in HSE06). Structures were searched with the learned potential PET-MAD, and relaxed on the forces of r²SCAN+rVV10. The cations are in one fixed quasi-random arrangement. Vacancies and guest anions are on the lowest sites that a search of each stress-free phase found. The search for the tetragonal phase leans against forms in which Hf and Zr lose their eighth bond, so such a form can lie lower. The film is a bulk cell with no surfaces, whose plane is held at this strain from the same composition's stress-free polar phase (positive is tensile). It can stretch and shear out of that plane. The other phases are clamped to that plane, each in the lowest of the orientations that fit it best. One that wasn't found may last in an orientation that fits less well. Values in r²SCAN, PBEsol and LDA are each relaxed again in that functional, on its own lattice. Gaps are between the last filled and the first empty level on four k-points that include Γ, after a search for lower electronic states, and HSE06's are on the r²SCAN+rVV10 structures. Optical permittivities and Born charges are by perturbation theory, on k-points that our DFT code refines. The ions' harmonic response, the stiffness and the Berry phases are by finite differences on the k-point (¼, ¼, ¼).", "definitions": "Permittivities are relative and at fixed strain, stiffnesses are at fixed field, and piezoelectric constants are the proper ones. All are those of one domain, with no part from moving walls, hopping defects or a change of phase. Axes 1, 2 and 3 are x, y and z, which lie along or near each cell's a, b and c. In the polar phase a is the long axis, and c points along the polarisation as counted from the fluorite structure. The tetragonal phase has a cell like the fluorite's, and its fourfold axis is that of its largest shift, which is usually a. d33f is along the normal of the film, with the plane across it clamped. A mean is a third of the trace. Stiffnesses are the slopes of the stress in the strained state, and C13 is that of σ3. The effective polar frequency is that at which one vibration with all the Born charges' strength would give the ions' part of the permittivity. The shifts are means along axis 3, for a field or a strain along it, and linearity is tested only there. Coordinations are Hoppe's effective ones.", "known_errors": ["Mean errors of r²SCAN+rVV10 against measurements at room temperature, with marks that were set beforehand: monoclinic and polar fluorites' static permittivity, 17% on 4 values (mark 25%); bulk yttria-stabilised zirconia's static permittivity, 21% on 4 values (mark 20%) and 44% on 1 change with doping, which misses; doped tetragonal and cubic films' static permittivity, 41% on 6 values (mark 25%), which misses; yttria-stabilised zirconia's optical permittivity, 9% on 1 value (mark 10%).", "For HfO2 and its alloys alone, the sizes were off by these amounts: static permittivity −31 to +145% (8 values).", "For ZrO2 and its alloys alone, the sizes were off by these amounts: static permittivity −11 to +27% (6 values); optical permittivity +9% (1 value).", "Laboratories differ by up to about half on these permittivities. Stiffnesses, piezoelectric constants, strained films and uncompensated vacancies weren't checked against measurements.", "Against denser k-meshes, in one or two doped cells, the semilocal permittivities, stiffnesses and e33 moved by 0.2% at most, and the shears' e by under 2%, but the one k-point splits tetragonal HfO2's two equal principal values by up to 6%.", "In 16 polar cells VASP, along our DFT code's patterns of shifts, differed on average by 2.9% in the ions' part of ε33, 3.7% in e33 and 0.6% in C33.", "In 3 doped hafnias, the standard deviation between two or three quasi-random arrangements was 0 to 2% in the monoclinic phase's mean static permittivity, 1 to 5% in the polar one's, 18 to 39% in the tetragonal one's and 7 to 43% in e33.", "In 5 doped zirconias, the standard deviation between two or three quasi-random arrangements was 0 to 1% in the monoclinic phase's mean static permittivity, 1 to 10% in the polar one's, 2 to 7% in the tetragonal one's and 3 to 32% in e33."], "doubts": ["Some of these results are doubtful; see the notes after them."], "phases": {"polar orthorhombic (Pca2₁)": {"mean_static_permittivity": {"r²SCAN+rVV10": 22.3, "r²SCAN": 22.9, "PBEsol": 23.5, "LDA": 22.3}, "static_permittivity_normal_to_the_film": {"r²SCAN+rVV10": 24.3, "r²SCAN": 24.9, "PBEsol": 25.1, "LDA": 24.0}, "static_permittivity_11_22_33": {"r²SCAN+rVV10": [19.5, 23.0, 24.3], "r²SCAN": [20.1, 23.8, 24.9], "PBEsol": [20.7, 24.8, 25.1], "LDA": [19.6, 23.4, 24.0]}, "mean_optical_permittivity": {"r²SCAN+rVV10": 4.85, "r²SCAN": 4.83, "PBEsol": 5.27, "LDA": 5.28}, "e33_C_per_m2": {"r²SCAN+rVV10": -1.23, "r²SCAN": -1.03, "PBEsol": -1.13, "LDA": -1.38}, "e31_C_per_m2": {"r²SCAN+rVV10": -1.04, "r²SCAN": -1.21, "PBEsol": -0.97, "LDA": -0.74}, "e32_C_per_m2": {"r²SCAN+rVV10": -1.73, "r²SCAN": -1.68, "PBEsol": -1.64, "LDA": -1.66}, "e15_C_per_m2": {"r²SCAN+rVV10": -0.13, "r²SCAN": -0.17, "PBEsol": -0.12, "LDA": -0.05}, "e24_C_per_m2": {"r²SCAN+rVV10": 0.67, "r²SCAN": 0.67, "PBEsol": 0.72, "LDA": 0.74}, "d33f_pm_per_V": {"r²SCAN+rVV10": -3.2, "r²SCAN": -2.65, "PBEsol": -3.03, "LDA": -3.58}, "C11_C22_C33_GPa": {"r²SCAN+rVV10": [410, 380, 387], "r²SCAN": [395, 382, 391], "PBEsol": [393, 367, 375], "LDA": [423, 383, 388]}, "C23_C13_C12_GPa": {"r²SCAN+rVV10": [131, 128, 170], "r²SCAN": [132, 121, 162], "PBEsol": [130, 127, 166], "LDA": [136, 142, 183]}, "C44_C55_C66_GPa": {"r²SCAN+rVV10": [91, 92, 128], "r²SCAN": [90, 87, 124], "PBEsol": [85, 85, 121], "LDA": [89, 93, 129]}, "gap_eV": {"r²SCAN+rVV10": 4.11, "r²SCAN": 4.14, "PBEsol": 3.63, "LDA": 3.61, "HSE06": 5.23}, "lattice_constants_A": {"r²SCAN+rVV10": [5.209, 4.996, 5.12], "r²SCAN": [5.225, 5.007, 5.135], "PBEsol": [5.2, 4.99, 5.115], "LDA": [5.155, 4.953, 5.074]}, "what_explains_them_in_r²SCAN+rVV10": {"angles_deg": [89.9, 90.2, 90.0], "volume_per_cation_site_A3": 33.31, "density_g_per_cm3": 8.151, "by_element": {"Sr": {"coordination": 6.3, "bond_A": 2.433, "bader_charge_e": 1.59, "mean_born_charge_e": 2.66, "shift_against_O_pm_per_MV_per_cm": 0.81, "shift_against_O_pm_per_percent_of_strain": -2.24}, "Hf": {"coordination": 6.7, "bond_A": 2.121, "bader_charge_e": 2.72, "mean_born_charge_e": 5.23, "shift_against_O_pm_per_MV_per_cm": 0.78, "shift_against_O_pm_per_percent_of_strain": -0.92}, "Zr": {"coordination": 6.6, "bond_A": 2.136, "bader_charge_e": 2.68, "mean_born_charge_e": 5.3, "shift_against_O_pm_per_MV_per_cm": 0.83, "shift_against_O_pm_per_percent_of_strain": -1.0}, "O": {"coordination": 3.4, "bond_A": 2.129, "bader_charge_e": -1.36, "mean_born_charge_e": -2.63}}, "mean_stress_in_the_plane_GPa": -4.6, "anions'_mean_polar_shift_A": 0.289, "vacancies'_and_guest_anions'_sites": [{"what": "anion vacancy", "bonded_sites": ["Hf", "Sr", "Zr"], "nearest_dopant_A": 2.0}], "effective_polar_frequency_per_cm": 313, "ions'_part_of_the_permittivity_33": {"linear": 19.5, "between fields of ±1 MV/cm": 19.5}, "with_the_ions_clamped": {"e33_C_per_m2": 0.61, "C33_GPa": 434}, "ions'_part_of_e33_C_per_m2": {"linear": -1.84, "between strains of ±0.5%": -1.84}}}, "tetragonal (P4₂/nmc)": {"orientation": "It has its fourfold axis in the film's plane.", "mean_static_permittivity": {"r²SCAN+rVV10": 59.5, "r²SCAN": 43.3, "PBEsol": 62.7, "LDA": 44.5}, "static_permittivity_normal_to_the_film": {"r²SCAN+rVV10": 85.1, "r²SCAN": 66.6, "PBEsol": 89.7, "LDA": 58.1}, "static_permittivity's_principal_values": {"r²SCAN+rVV10": [20.8, 62.5, 95.1], "r²SCAN": [20.7, 41.6, 67.7], "PBEsol": [21.8, 69.2, 97.0], "LDA": [21.5, 51.6, 60.5]}, "mean_optical_permittivity": {"r²SCAN+rVV10": 4.88, "r²SCAN": 4.83, "PBEsol": 5.32, "LDA": 5.34}, "gap_eV": {"r²SCAN+rVV10": 4.52, "r²SCAN": 4.52, "PBEsol": 4.01, "LDA": 3.99, "HSE06": 5.66}, "lattice_constants_A": {"r²SCAN+rVV10": [5.209, 4.996, 5.106], "r²SCAN": [5.225, 5.007, 5.138], "PBEsol": [5.2, 4.99, 5.098], "LDA": [5.155, 4.953, 5.053]}, "share_of_Hf_and_Zr_with_eight_bonds_of_those_that_vacancies_allow": {"r²SCAN+rVV10": 0.96, "r²SCAN": 0.52, "PBEsol": 0.96, "LDA": 1.0}, "what_explains_them_in_r²SCAN+rVV10": {"angles_deg": [90.7, 90.4, 90.0], "volume_per_cation_site_A3": 33.22, "density_g_per_cm3": 8.175, "by_element": {"Sr": {"coordination": 6.9, "bond_A": 2.437, "bader_charge_e": 1.59, "mean_born_charge_e": 2.63, "shift_against_O_pm_per_MV_per_cm": 7.15}, "Hf": {"coordination": 6.4, "bond_A": 2.124, "bader_charge_e": 2.73, "mean_born_charge_e": 5.27, "shift_against_O_pm_per_MV_per_cm": 4.82}, "Zr": {"coordination": 6.7, "bond_A": 2.148, "bader_charge_e": 2.7, "mean_born_charge_e": 5.4, "shift_against_O_pm_per_MV_per_cm": 4.83}, "O": {"coordination": 3.3, "bond_A": 2.139, "bader_charge_e": -1.36, "mean_born_charge_e": -2.67}}, "mean_stress_in_the_plane_GPa": -3.5, "anions'_mean_tetragonal_shift_along_a_b_c_A": [0.26, 0.0, 0.02], "vacancies'_and_guest_anions'_sites": [{"what": "anion vacancy", "bonded_sites": ["Hf", "Hf", "Sr", "Zr"], "nearest_dopant_A": 2.0}], "effective_polar_frequency_per_cm": 178, "ions'_part_of_the_permittivity_33": {"linear": 80.0, "between fields of ±1 MV/cm": 119.3}}}, "monoclinic (P2₁/c)": {"orientation": "It has its long axis (when stress-free) along the film's normal and its twofold axis in the film's plane.", "mean_static_permittivity": {"r²SCAN+rVV10": 18.1, "r²SCAN": 18.5, "PBEsol": 19.0, "LDA": 18.0}, "static_permittivity_normal_to_the_film": {"r²SCAN+rVV10": 15.6, "r²SCAN": 15.9, "PBEsol": 16.2, "LDA": 15.3}, "static_permittivity's_principal_values": {"r²SCAN+rVV10": [15.2, 19.3, 19.9], "r²SCAN": [15.5, 19.9, 20.2], "PBEsol": [15.8, 20.3, 20.9], "LDA": [15.0, 19.1, 20.0]}, "mean_optical_permittivity": {"r²SCAN+rVV10": 4.72, "r²SCAN": 4.68, "PBEsol": 5.11, "LDA": 5.12}, "gap_eV": {"r²SCAN+rVV10": 4.29, "r²SCAN": 4.34, "PBEsol": 3.79, "LDA": 3.74, "HSE06": 5.38}, "lattice_constants_A": {"r²SCAN+rVV10": [5.209, 4.996, 5.317], "r²SCAN": [5.225, 5.007, 5.348], "PBEsol": [5.2, 4.99, 5.327], "LDA": [5.155, 4.953, 5.276]}, "what_explains_them_in_r²SCAN+rVV10": {"angles_deg": [98.1, 90.0, 90.0], "volume_per_cation_site_A3": 34.24, "density_g_per_cm3": 7.929, "by_element": {"Sr": {"coordination": 5.6, "bond_A": 2.391, "bader_charge_e": 1.59, "mean_born_charge_e": 2.68, "shift_against_O_pm_per_MV_per_cm": 0.59}, "Hf": {"coordination": 6.6, "bond_A": 2.114, "bader_charge_e": 2.71, "mean_born_charge_e": 5.16, "shift_against_O_pm_per_MV_per_cm": 0.43}, "Zr": {"coordination": 6.6, "bond_A": 2.129, "bader_charge_e": 2.68, "mean_born_charge_e": 5.23, "shift_against_O_pm_per_MV_per_cm": 0.45}, "O": {"coordination": 3.4, "bond_A": 2.124, "bader_charge_e": -1.35, "mean_born_charge_e": -2.6}}, "mean_stress_in_the_plane_GPa": -5.1, "vacancies'_and_guest_anions'_sites": [{"what": "anion vacancy", "bonded_sites": ["Hf", "Sr", "Zr"], "nearest_dopant_A": 2.0}], "effective_polar_frequency_per_cm": 352, "ions'_part_of_the_permittivity_33": {"linear": 11.1, "between fields of ±1 MV/cm": 11.1}}}}, "changes": {"from": "Hf0.5Zr0.5O2 with Sr on 3.12% of the cation sites and compensating vacancies on 1.56% of the O sites, as a (001) film at 0% biaxial strain", "the polar phase's static permittivity normal to the film": {"r²SCAN+rVV10": -0.5, "r²SCAN": -0.6, "PBEsol": -0.5, "LDA": -0.2, "methods_agree_on_the_sign": "too close to tell"}, "the polar phase's e33, in C/m²": {"r²SCAN+rVV10": 0.26, "r²SCAN": 0.29, "PBEsol": 0.26, "LDA": 0.22, "methods_agree_on_the_sign": "yes"}, "the polar phase's d33 with its plane clamped, in pm/V": {"r²SCAN+rVV10": 0.82, "r²SCAN": 0.89, "PBEsol": 0.84, "LDA": 0.75, "methods_agree_on_the_sign": "yes"}, "the tetragonal phase's static permittivity normal to the film, with its fourfold axis in the film's plane": {"r²SCAN+rVV10": 40.1, "r²SCAN": 19.8, "PBEsol": 46.5, "LDA": 18.3, "methods_agree_on_the_sign": "yes", "note": "In at least one method the other case's tetragonal cell is far from its pure phase."}, "the monoclinic phase's static permittivity normal to the film, with its long axis (when stress-free) along the film's normal and its twofold axis in the film's plane": {"r²SCAN+rVV10": -0.2, "r²SCAN": -0.3, "PBEsol": -0.2, "LDA": -0.2, "methods_agree_on_the_sign": "too close to tell"}}, "r²SCAN+rVV10_structure_of_the_polar_phase": {"cell_A": [[10.418, 0.0, 0.0], [0.0, 9.991, 0.0], [-0.028, 0.011, 10.241]], "fractional_positions": {"Sr": "0.0007 0.0145 0.0009", "Hf": "0.9811 0.9887 0.5019; 0.0147 0.7584 0.2509; 0.9812 0.4942 0.5023; 0.0153 0.2605 0.7424; 0.7325 0.7588 0.5006; 0.7288 0.2567 0.4992; 0.5175 0.7576 0.7504; 0.5158 0.7587 0.2501; 0.4884 0.4942 0.9985; 0.4825 0.4911 0.4977; 0.5172 0.2582 0.7477; 0.2634 0.9859 0.2538; 0.2335 0.7561 0.0007; 0.2308 0.7586 0.5010; 0.2522 0.2629 0.9876", "Zr": "0.0132 0.7592 0.7533; 0.9851 0.4838 0.9987; 0.0099 0.2652 0.2689; 0.7663 0.9888 0.7483; 0.7656 0.9879 0.2504; 0.7389 0.7615 0.0018; 0.7649 0.4892 0.7510; 0.7642 0.4927 0.2485; 0.7299 0.2563 0.0006; 0.4824 0.9876 0.0003; 0.4818 0.9876 0.5012; 0.5135 0.2575 0.2502; 0.2633 0.9850 0.7537; 0.2659 0.4941 0.7457; 0.2639 0.4924 0.2454; 0.2356 0.2563 0.4974", "O": "0.8658 0.8517 0.8710; 0.8796 0.8508 0.6230; 0.8688 0.8522 0.3784; 0.8753 0.8415 0.1324; 0.9348 0.5830 0.8195; 0.8152 0.5890 0.5688; 0.9332 0.5865 0.3207; 0.8151 0.5813 0.0637; 0.8699 0.3448 0.8746; 0.8797 0.3535 0.6231; 0.8641 0.3547 0.3789; 0.8864 0.3480 0.1272; 0.9302 0.0896 0.7833; 0.8093 0.0830 0.5523; 0.9387 0.0841 0.3101; 0.8029 0.0941 0.0769; 0.6154 0.8944 0.8763; 0.6296 0.8925 0.6247; 0.6157 0.8925 0.3757; 0.6290 0.8956 0.1261; 0.6835 0.6596 0.8169; 0.5649 0.6589 0.5680; 0.6830 0.6601 0.3197; 0.5672 0.6600 0.0719; 0.6168 0.3956 0.8730; 0.6303 0.3939 0.6238; 0.6153 0.3951 0.3750; 0.6322 0.3940 0.1243; 0.6789 0.1583 0.8186; 0.5629 0.1586 0.5704; 0.6811 0.1607 0.3193; 0.5531 0.1621 0.0664; 0.3702 0.8499 0.8764; 0.3793 0.8513 0.6271; 0.3666 0.8502 0.3762; 0.3830 0.8542 0.1259; 0.4350 0.5898 0.8190; 0.3165 0.5890 0.5666; 0.4322 0.5871 0.3153; 0.3164 0.5840 0.0653; 0.3732 0.3569 0.8679; 0.3835 0.3527 0.6204; 0.3645 0.3551 0.3698; 0.3858 0.3562 0.1193; 0.4244 0.0944 0.8241; 0.3127 0.0870 0.5712; 0.4304 0.0871 0.3195; 0.2917 0.0858 0.0702; 0.1274 0.8818 0.8707; 0.1281 0.8962 0.6242; 0.1163 0.8944 0.3781; 0.1402 0.8772 0.1349; 0.1814 0.6526 0.8238; 0.0671 0.6586 0.5721; 0.1838 0.6576 0.3246; 0.0722 0.6429 0.0802; 0.1228 0.3911 0.8740; 0.1320 0.3937 0.6228; 0.1164 0.4001 0.3757; 0.1304 0.3534 0.1200; 0.1702 0.1512 0.8342; 0.0627 0.1648 0.5585; 0.1803 0.1583 0.3158"}}, "notes_on_the_results": {"doubts": ["In r²SCAN the tetragonal cell has distorted with the cell's own period, and only 52% of the Hf and Zr that could have eight bonds keep them. That can halve its permittivity. The other methods are in a less distorted form.", "The tetragonal phase's ions don't respond linearly to fields of ±1 MV/cm in r²SCAN+rVV10, so its linear values may hold only for much smaller ones."]}, "run_times": ["one phase's search with PET-MAD, and its r²SCAN+rVV10 relaxations in our DFT code, 3 runs (95 atoms): 459 to 1,059 s each on 4 vCPUs (AMD EPYC).", "one phase's search with PET-MAD, and its r²SCAN+rVV10 relaxations in our DFT code, 3 runs (95 atoms): 551 to 1,806 s each on 8 vCPUs (AMD EPYC).", "one phase's r²SCAN+rVV10 relaxations in our DFT code as a clamped film, with starts and steps from PET-MAD, 3 runs (95 atoms): 281 to 506 s each on 8 vCPUs (AMD EPYC, Intel Xeon).", "r²SCAN+rVV10 relaxations and responses to fields and strains, for 3 phases, in our DFT code (95 atoms): 6,809 s on 16 vCPUs (Intel Xeon).", "the phases relaxed again in r²SCAN, in our DFT code, with steps from PET-MAD (95 atoms): 697 s on 8 vCPUs (Intel Xeon).", "r²SCAN relaxations and responses to fields and strains, for 3 phases, in our DFT code (95 atoms): 1,844 s on 16 vCPUs (AMD EPYC).", "the phases relaxed again in PBEsol, in our DFT code, with steps from PET-MAD (95 atoms): 494 s on 8 vCPUs (Intel Xeon).", "PBEsol relaxations and responses to fields and strains, for 3 phases, in our DFT code (95 atoms): 967 s on 16 vCPUs (AMD EPYC).", "the phases relaxed again in LDA, in our DFT code, with steps from PET-MAD (95 atoms): 230 s on 8 vCPUs (Intel Xeon).", "LDA relaxations and responses to fields and strains, for 3 phases, in our DFT code (95 atoms): 1,163 s on 16 vCPUs (Intel Xeon).", "HSE06 single points in our DFT code, with a search for lower electronic states (95 atoms): 1,138 s on 16 vCPUs (Intel Xeon 6975P-C)."]}